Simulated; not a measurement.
{"formula": "La5Au2Si2", "space_group": "Cmce", "property": "optical response and colour of a metal", "method": {"name": "r²SCAN", "program": "dft", "known_error": "In our tests on 21 metals, its reflectance near 633 nm missed the measured one by 4 percentage points in the median, but by 19 to 28 in copper, TiN and AuAl₂, and in an earlier test by 38 in VN."}, "notes": ["The spectrum is that of independent particles, without local fields or spin–orbit coupling. The free electrons' damping isn't calculated, but taken as 0.1 eV. The transitions between bands are smeared by 0.1 eV, and their lifetimes, which would smooth peaks and dips, are left out.", "A reflectance is a flat surface's at normal incidence, and the colour is that of its mirror reflection in daylight. They and ε are means over polarisations. The film is free-standing and has that mean ε, and the sunlight is AM1.5G. The sphere is far smaller than the wavelength, and a value for a range is a mean over photon energy.", "r²SCAN puts the filled d bands of Au too high, so any transitions from them begin too low, in a true metal by some tenths of an eV. r²SCAN misplaces the f levels of La, so the transitions from or to them are unreliable.", "The lowest plasmon is taken as the first energy at which ε₁ rises through zero with an ε₂ under 2, or under 5 if that zero is sharp. The strongest peak of energy loss can lie far higher. Over 8 eV ε₁ often grazes zero, so the plasmon can be many eV wide, and another zero could have counted. Its energy hasn't been tested against measurement."], "structure": {"cell": {"a": 15.905, "b": 8.036, "c": 8.001}, "sites": [["La", "4a", 0, 0, 0], ["La", "16g", 0.1359, 0.1774, 0.3298], ["Au", "8d", 0.2046, 0, 0], ["Si", "8f", 0, 0.1129, 0.6129]], "relaxed_in": "r²SCAN", "starting_structure": "a calculated one from the Alexandria database"}, "values": {"unscreened_plasma_energy_of_free_electrons_eV": 1.99, "least_unscreened_plasma_energy_over_polarisations_eV": 1.75, "polarisation_of_plasmon_and_onset": "along b", "lowest_plasmon_eV": 12.07, "interband_onset_eV": null, "reflectance_percent": {"450 nm": 44, "550 nm": 48, "633 nm": 54, "650 nm": 55}, "permittivity_at_633_nm": {"ε1": -3.8, "ε2": 14}, "interband_ε2": {"0.5 eV": 84, "0.75 eV": 52, "1 eV": 33, "1.25 eV": 23, "1.5 eV": 19, "2 eV": 14, "3 eV": 9.1, "5 eV": 8.4}, "plasmonic_quality_−ε1/ε2_at_633_nm": 0.26, "colour_CIELAB": {"L*": 75, "a*": 3, "b*": 5, "C*": 6}, "sunlight_absorbed_by_an_opaque_piece_percent": 44, "daylight_through_a_10_nm_film_percent": 35, "width_of_hyperbolic_range_eV": 0.0, "absorption_of_a_small_sphere_in_water_um2_per_um3": {"400 to 700 nm": 23, "700 to 1350 nm": 6.6}, "mean_interband_ε2_from_800_to_2500_nm": 38}, "ground_state": {"method": "r²SCAN", "program": "dft", "energy_above_hull_meV_per_atom": 36, "magnetic_order": "none"}, "notes_on_the_results": {"notes": ["The free electrons' plasma energy is 1.99 eV (1.8 along a, 2.1 along b and 2.1 along c). The plasmon is given for light polarised along b, where the crystal conducts best. That polarisation's ε₁ first rises through zero at 2.62 eV, but with an ε₂ of 10 that is too damped to count as a plasmon. The lowest zero that is sharp, or has little loss, is the plasmon at 12.07 eV.", "For light polarised along b, the ε₂ of the transitions between bands is already over 1 at 0.3 eV, the lowest energy that is looked at, so no onset is given. A clear window, in which it stays under 1 just above the plasmon, is looked for only where the plasmon lies under 5 eV.", "At 633 nm, depending on the polarisation, it reflects 54% along a, 56% along b and 53% along c, a contrast of 3 points.", "The absorption of a small sphere of it in water has no strong, clear peak between 0.5 and 5 eV, but rises to 52 μm² per μm³ by 5 eV. The sphere's plasmon needs ε₁ near −3.5 and a small ε₂.", "From 2.52 eV to 3.67 eV, ε₁ is negative for one polarisation and positive for another, and that is the widest of several such stretches. But to count as hyperbolic it has to be larger in size than ε₂ in both, and no such range is 0.05 eV wide. Within that stretch it comes nearest at 3.20 eV, where ε is 1.7 + 8.5i along a, −1.2 + 7.9i along b and −1.5 + 7.4i along c."]}, "run_times": {"this_property": ["r²SCAN single point with independent-particle optics (18 atoms, 128 k-points, 64-point k-mesh for the optics, 361 bands, k·p interpolation between the k-points): 1.9 min on 16 vCPUs (AMD EPYC)."]}}